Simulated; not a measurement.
{"formula": "LiSr3IrO6", "space_group": "C2/c", "property": "relaxed structure and formation energy", "method": {"name": "r²SCAN", "program": "Our DFT code, and our DFT code for spin–orbit coupling, in r²SCAN's locally collinear form", "known_error": "On oxides and halides in our tests, it missed measured formation enthalpies by 0.07 eV per atom and volumes by 1% on average. Its competing phases and elements may have used any of our builds. Put on one zero, their energies agreed within 0.13 meV per atom in nine of ten, but about one magnetic run in fifty ended in another state."}, "notes": ["A learned potential took the relaxation's first steps, and DFT finished it. No distortion of lower symmetry was looked for, except any that an order of spins or orbitals brings, so the crystal may be unstable against one.", "The values with spin–orbit coupling rest on a further run, with no atom moved and the spins started along c. All the others leave it out. In our tests on six compounds, our DFT code and VASP differed by 0.01 eV per atom on average in the coupling's effect on the formation energy.", "The hull is built from a list of measured and predicted phases of these elements, in the same method. Most of those were relaxed by a learned potential and then loosely by DFT, which in a few left the potential's cell as it was.", "In our tests the cohesive energies of 22 transition metals missed by 0.4 eV per atom on average, and a compound carries its elements' errors in proportion.", "A label such as Sr1 counts that element's sites, in the structure's order.", "The formation energy is relative to bcc Li, fcc Sr (ferromagnetic in r²SCAN, unlike the real metal; the moments lower that metal by about 8 meV per Sr atom), fcc Ir and O₂ molecules.", "Its gap is called direct or indirect in the zone of the magnetic cell, which is twice as large as the crystal's primitive cell and folds its bands.", "The magnetic orders were compared without spin–orbit coupling, which is strong on Ir, and can change which is lowest.", "r²SCAN can choose the wrong magnetic order, or give one to a crystal that really has none."], "caution": "Some of these results are doubtful; see the notes after them.", "values": {"formation_energy_eV_per_atom": -2.35, "energy_above_hull_meV_per_atom": 0, "cohesive_energy_eV_per_atom": 5.18, "band_gap_eV": 0.37, "gap_is_direct": false, "least_direct_gap_eV": 0.4, "density_g_per_cm3": 6.21, "volume_Å3_per_atom": 13.56, "magnetic_order": "antiferromagnetic", "kind_of_order_is_decided_in_this_method": true, "net_moment_μB_per_formula_unit": 0.0, "formation_energy_with_spin_orbit_eV_per_atom": -2.365, "band_gap_with_spin_orbit_eV": 0.45, "dimensions_of_bonding": 3, "is_polar": false, "nearest_neighbours_Å": {"Ir–O": 1.93, "Li–O": 2.17, "Sr–O": 2.45}, "neighbours": {"Li": "6 O (2 at 2.17, 2 at 2.22 and 2 at 2.38 Å) [distorted LiO₆ trigonal prism]", "Sr1 and Sr2": "8 O at 2.45 to 2.77 Å", "Ir": "6 O (2 at 1.93, 2 at 2.00 and 2 at 2.01 Å) [IrO₆ octahedron, angles 86 to 94°]", "O1, O2 and O3": "1 Ir at 1.93 to 2.01 Å, 1 Li at 2.17 to 2.38 Å and 4 Sr at 2.45 to 2.77 Å"}, "shortest_distances_of_other_pairs_Å": {"Li–Ir": 2.79, "Sr–Ir": 3.21, "Li–Sr": 3.34, "Sr–Sr": 3.54}, "lowest_mixture_of_other_formulas": [{"formula": "Sr4IrO6", "space_group": "R-3c", "share_of_atoms": 0.5, "formation_energy_eV_per_atom": -2.502, "structure_is_from": "the Materials Project"}, {"formula": "Sr3IrO6", "space_group": "P1", "share_of_atoms": 0.303, "formation_energy_eV_per_atom": -2.306, "structure_is_by_analogy": true}, {"formula": "Li6IrO6", "space_group": "R-3", "share_of_atoms": 0.197, "formation_energy_eV_per_atom": -1.767, "structure_is_by_analogy": true}], "energy_above_that_mixture_meV_per_atom": -53}, "structure": {"cell": {"a": 9.163, "b": 9.646, "c": 6.757, "beta": 92.5}, "sites": [["Li", "4e", 0, 0.7391, 0.25], ["Sr", "4e", 0, 0.3924, 0.25], ["Sr", "8f", 0.1842, 0.0713, 0.3934], ["Ir", "4c", 0.25, 0.25, 0], ["O", "8f", 0.0721, 0.1524, 0.0553], ["O", "8f", 0.1297, 0.4138, 0.9137], ["O", "8f", 0.2264, 0.1843, 0.7184]], "relaxed_in": "r²SCAN", "before_relaxation": {"source": "a calculated one from the Materials Project", "space_group": "R-3c", "cell": {"a": 9.731, "c": 11.24}, "sites": [["Li", "6a", 0, 0, 0.25], ["Sr", "18e", 0.3582, 0, 0.25], ["Ir", "6b", 0, 0, 0], ["O", "36f", 0.0218, 0.1752, 0.3938]]}}, "measured": ["Measurements find no magnetic order (for the crystal whose published structure has space group R-3c; quoted by Bhowal and Dasgupta, arXiv:2108.04158, 2021)."], "notes_on_the_results": {"notes": ["The crystal's relaxation began in space group R-3c with 22 atoms in the primitive cell, and didn't keep that symmetry.", "Through its 6 O, Li shares faces with 2 Ir, edges with 9 Sr, and corners with 6 Sr. Through its 8 O, each Sr shares faces with 4 Sr and 2 Ir, edges with 3 Li and 4 Sr, and corners with 2 Li, 4 Sr and 2 Ir. Through its 6 O, Ir shares faces with 2 Li and 6 Sr, and corners with 6 Sr.", "No other structure of this formula was found to lie lower.", "Against the structure on which the magnetic orders were first compared, the lowest one's relaxation strains the crystal by up to 1.3% and shifts atoms by up to 0.11 Å.", "Without a U, the gap in r²SCAN of a compound with moments on an open d shell can be several times too narrow.", "By the formula's charges, its Ir has four 5d electrons, and in an octahedron spin–orbit coupling usually leaves such an ion with no moment (J = 0). So the real crystal may well have no moments on Ir, and no order of them. In our tests K₂OsBr₆ and Ba₂YIrO₆ kept their moments even with the coupling, though both are really non-magnetic (Warzanowski et al., doi:10.1103/PhysRevB.108.125120, 2023; and Hammerath et al., arXiv:1707.06027, 2017).", "The two runs' gaps are 0.47 eV with the coupling and 0.39 eV without it, and the gap that is given adds that change to the ground state's own. With the coupling, single spins ended up to 34° from their starting order and axis, so its changes include that.", "With spin–orbit coupling, Ir's spin density can point many ways within each atom, and r²SCAN has no unique form for that. The run with it takes the locally collinear form, which follows the spin's direction at each point. The gap and Ir's spin can depend strongly on that choice, and on the code. The projected form, which is our DFT code's default and takes only the spin along one axis, tends to give narrower gaps, and the multicollinear form wider ones. None is known to be the most accurate. We haven't tested this form's energies or densities of states against another code."]}, "run_times": {"relaxation_and_ground_state": ["Our DFT code, r²SCAN single point, 3 runs (22 atoms): from 12 s (108 k-points, light settings) to 17 s (80 k-points, spin-polarised, light settings) on 4 vCPUs (AMD EPYC), summing to 44 s.", "Our DFT code, r²SCAN single point, 17 runs (spin-polarised): from 12 s (22 atoms, 108 k-points, light settings) to 2.9 min (44 atoms, 250 k-points) on 16 vCPUs (AMD EPYC), summing to 13 min.", "Our DFT code, r²SCAN relaxation, 4 runs (spin-polarised): from 19 s (22 atoms, 128 k-points, 3 steps) to 7.3 min (44 atoms, 250 k-points, 7 steps) on 16 vCPUs (AMD EPYC), summing to 10 min.", "Our DFT code, r²SCAN single point (22 atoms, 108 k-points, spin-polarised, light settings): 18 s on 16 vCPUs (AMD EPYC).", "Our DFT code, r²SCAN single point with band energies, 2 runs (44 atoms, 250 k-points, spin-polarised): 2.0 min (bands at 51 k-points) and 2.5 min (bands at 99 k-points) on 16 vCPUs (AMD EPYC).", "Our DFT code, r²SCAN single point with band energies (44 atoms, 24 k-points, bands at 15 k-points, spin-polarised): 45 s on 16 vCPUs (Intel Xeon).", "Our DFT code, r²SCAN+SOC single point with band energies (44 atoms, 24 k-points, bands at 15 k-points, with a search for the band edges over many further k-points): 5.0 min on 16 vCPUs (Intel Xeon).", "Together these used 9.1 vCPU-hours."]}}